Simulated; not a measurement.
{"formula": "YPd5Au2", "space_group": "Pbam", "property": "optical response and colour of a metal", "method": {"name": "r²SCAN", "program": "dft", "known_error": "In our tests on 21 metals, its reflectance near 633 nm missed the measured one by 4 percentage points in the median, but by 19 to 28 in copper, TiN and AuAl₂, and in an earlier test by 38 in VN."}, "notes": ["The spectrum is that of independent particles, without local fields or spin–orbit coupling. The free electrons' damping isn't calculated, but taken as 0.1 eV. The transitions between bands are smeared by 0.1 eV, and their lifetimes, which would smooth peaks and dips, are left out.", "A reflectance is a flat surface's at normal incidence, and the colour is that of its mirror reflection in daylight. They and ε are means over polarisations. The film is free-standing and has that mean ε, and the sunlight is AM1.5G. The sphere is far smaller than the wavelength, and a value for a range is a mean over photon energy.", "r²SCAN puts the filled d bands of Au too high, so any transitions from them begin too low, in a true metal by some tenths of an eV.", "The lowest plasmon is taken as the first energy at which ε₁ rises through zero with an ε₂ under 2, or under 5 if that zero is sharp."], "values": {"unscreened_plasma_energy_of_free_electrons_eV": 3.82, "least_unscreened_plasma_energy_over_polarisations_eV": 2.96, "polarisation_of_plasmon_and_onset": "along a", "lowest_plasmon_eV": null, "interband_onset_eV": null, "reflectance_percent": {"450 nm": 50, "550 nm": 54, "633 nm": 59, "650 nm": 60}, "permittivity_at_633_nm": {"ε1": -4.8, "ε2": 19}, "interband_ε2": {"0.5 eV": 55, "0.75 eV": 44, "1 eV": 44, "1.25 eV": 35, "1.5 eV": 29, "2 eV": 18, "3 eV": 14, "5 eV": 6.9}, "plasmonic_quality_−ε1/ε2_at_633_nm": 0.25, "colour_CIELAB": {"L*": 79, "a*": 3, "b*": 5, "C*": 5}, "sunlight_absorbed_by_an_opaque_piece_percent": 40, "daylight_through_a_10_nm_film_percent": 26, "width_of_hyperbolic_range_eV": 0.0, "absorption_of_a_small_sphere_in_water_um2_per_um3": {"400 to 700 nm": 17, "700 to 1350 nm": 4.5}, "mean_interband_ε2_from_800_to_2500_nm": 40}, "structure": {"cell": {"a": 5.674, "b": 11.364, "c": 4.141}, "sites": [["Y", "2a", 0, 0, 0], ["Pd", "2c", 0, 0.5, 0], ["Pd", "4g", 0.0207, 0.2498, 0], ["Pd", "4h", 0.2397, 0.8752, 0.5], ["Au", "4h", 0.2283, 0.6301, 0.5]], "relaxed_in": "r²SCAN", "starting_structure": "a calculated one from the Alexandria database"}, "ground_state": {"method": "r²SCAN", "program": "dft", "energy_above_hull_meV_per_atom": 7, "magnetic_order": "none"}, "notes_on_the_results": {"notes": ["The free electrons' plasma energy is 3.82 eV (4.3 along a, 4.0 along b and 3.0 along c). The plasmon is given for light polarised along a, where the crystal conducts best. That polarisation's ε₁ first rises through zero at 2.74 eV, but with an ε₂ of 13 that is too damped to count as a plasmon. That polarisation has no plasmon up to 24 eV.", "For light polarised along a, the ε₂ of the transitions between bands is already over 1 at 0.3 eV, the lowest energy that is looked at, so no onset is given.", "At 633 nm, by axis, ε is −3.7 + 17i along a, 0.15 + 23i along b and −11 + 17i along c. Depending on the polarisation, it reflects 56% along a, 56% along b and 66% along c, a contrast of 11 points by the unrounded values.", "The absorption of a small sphere of it in water has no strong, clear peak between 0.5 and 5 eV, but rises to 70 μm² per μm³ by 5 eV. The sphere's plasmon needs ε₁ near −3.5 and a small ε₂.", "From 1.17 eV to 1.97 eV, ε₁ is negative for one polarisation and positive for another, and that is the widest of several such stretches. But to count as hyperbolic it has to be larger in size than ε₂ in both, and no such range is 0.05 eV wide. Within that stretch it comes nearest at 1.40 eV, where ε is −5.5 + 27i along a, 2.3 + 27i along b and −11 + 40i along c."]}, "run_times": {"this_property": ["r²SCAN single point with independent-particle optics (16 atoms, 216 k-points, 282 bands, k·p interpolation between the k-points): 12 min on 4 vCPUs (Intel Xeon)."]}}